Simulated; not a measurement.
{"formula": "Ca2Pt3CuSn4", "space_group": "P-4m2", "property": "plasma frequency and Fermi velocity", "method": {"name": "r²SCAN", "program": "The DFT code and BoltzTraP2 26.3.1", "known_error": "In our tests on 28 metals, its plasma frequencies missed the measured ones by 13% in the median and were mostly too high, most of all in the magnets Fe and FeSn, at 1.7 and 2.6 times the measured."}, "notes": ["BoltzTraP2 interpolated the bands from 594 irreducible k-points. The sums over the Fermi surface are at 300 K, without spin–orbit coupling. The plasma frequency is Drude's, unscreened. All electrons are taken to have one mean free path λ, which isn't calculated. Correlations that make electrons heavier are left out."], "values": {"plasma_frequency_eV": 4.8, "rms_fermi_velocity_1e5_m_per_s": 6.86, "resistivity_times_mean_free_path_1e-16_ohm_m2": 15.1, "lowest_plasma_frequency_eV": 3.22, "highest_plasma_frequency_eV": 5.42, "resistivity_times_mean_free_path_along_best_axis_1e-16_ohm_m2": 11.8, "resistivity_times_mean_free_path_along_worst_axis_1e-16_ohm_m2": 34.8}, "structure": {"cell": {"a": 4.522, "c": 10.795}, "sites": [["Ca", "2g", 0, 0.5, 0.2398], ["Pt", "1a", 0, 0, 0], ["Pt", "2g", 0, 0.5, 0.6324], ["Cu", "1b", 0.5, 0.5, 0], ["Sn", "1c", 0.5, 0.5, 0.5], ["Sn", "1d", 0, 0, 0.5], ["Sn", "2g", 0, 0.5, 0.8744]], "relaxed_in": "r²SCAN", "starting_structure": "a calculated one from the Alexandria database"}, "ground_state": {"method": "r²SCAN", "program": "dft", "energy_above_hull_meV_per_atom": 64, "magnetic_order": "none"}, "notes_on_the_results": {"notes": ["The plasma frequency is 5.42 eV in the ab plane and 3.22 along c, with a root mean square of 4.80. On their own k-mesh, these sums have 0.41 states per eV and atom at the Fermi level.", "The resistivity times λ is 11.8 × 10⁻¹⁶ Ω m² in the ab plane and 34.8 along c, with a harmonic mean of 15.1."]}, "run_times": {"this_property": ["r²SCAN single point with band energies (10 atoms, 196 k-points, bands at 42 k-points): 27 s on 4 vCPUs (AMD EPYC).", "r²SCAN single point with band energies, 6 runs (10 atoms, 196 k-points): from 17 s (bands at 105 k-points) to 36 s (bands at 320 k-points) on 16 vCPUs, summing to 2.7 min.", "BoltzTraP2, band interpolation and Boltzmann transport, 4 runs (10 atoms, 7 bands): from 5 s (42 irreducible k-points) to 11 s (594 irreducible k-points) on 4 vCPUs (Intel Xeon), summing to 34 s.", "Together these used 48 vCPU-minutes."]}}